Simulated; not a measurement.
{"formula": "La2Pt3InAl4", "space_group": "P-4m2", "property": "relaxed structure and formation energy", "method": {"name": "r²SCAN", "program": "dft", "known_error": "On alloys and other crystals with few anions or none in our tests, it missed measured formation enthalpies by 0.05 eV per atom and volumes by 1.5% on average. Its competing phases and elements may have used any of our builds. Put on one zero, their energies agreed within 0.13 meV per atom in nine of ten, but about one magnetic run in fifty ended in another state."}, "notes": ["A learned potential took the relaxation's first steps, and DFT finished it. No distortion of lower symmetry was looked for, except any that an order of spins or orbitals brings, so the crystal may be unstable against one.", "The values with spin–orbit coupling rest on a further run, with no atom moved. All the others leave it out.", "The hull is built from a list of measured and predicted phases of these elements, in the same method. Most of those were relaxed by a learned potential and then loosely by DFT, which in a few left the potential's cell as it was.", "In our tests the cohesive energies of 22 transition metals missed by 0.4 eV per atom on average, and a compound carries its elements' errors in proportion.", "The states at the Fermi level are averaged over about 0.1 eV.", "A label such as Pt1 counts that element's sites, in the structure's order.", "Our list of phases has no other structure of this formula, so none was compared."], "structure": {"cell": {"a": 4.362, "c": 10.708}, "sites": [["La", "2g", 0, 0.5, 0.2577], ["Pt", "1a", 0, 0, 0], ["Pt", "2g", 0, 0.5, 0.6235], ["In", "1b", 0.5, 0.5, 0], ["Al", "1c", 0.5, 0.5, 0.5], ["Al", "1d", 0, 0, 0.5], ["Al", "2g", 0, 0.5, 0.8547]], "relaxed_in": "r²SCAN", "before_relaxation": {"source": "a calculated one from the Alexandria database", "space_group": "P-4m2", "cell": {"a": 4.38, "c": 10.732}, "sites": [["La", "2g", 0, 0.5, 0.2576], ["Pt", "1a", 0, 0, 0], ["Pt", "2g", 0, 0.5, 0.6238], ["In", "1b", 0.5, 0.5, 0], ["Al", "1c", 0.5, 0.5, 0.5], ["Al", "1d", 0, 0, 0.5], ["Al", "2g", 0, 0.5, 0.8544]]}}, "values": {"formation_energy_eV_per_atom": -1.032, "energy_above_hull_meV_per_atom": 49, "cohesive_energy_eV_per_atom": 5.2, "band_gap_eV": 0.0, "states_at_fermi_level_per_eV_per_atom": 0.57, "unenhanced_sommerfeld_coefficient_mJ_per_K2_per_mol_of_atoms": 1.34, "density_g_per_cm3": 8.85, "volume_Å3_per_atom": 20.37, "magnetic_order": "none", "formation_energy_with_spin_orbit_eV_per_atom": -1.025, "band_gap_with_spin_orbit_eV": 0.0, "states_at_fermi_level_with_spin_orbit_per_eV_per_atom": 0.59, "dimensions_of_bonding": 3, "is_polar": false, "nearest_neighbours_Å": {"Pt–Al": 2.48, "In–Al": 2.68, "La–Al": 3.31}, "neighbours": {"La": "8 Al (4 at 3.31 and 4 at 3.39 Å), 6 Pt (4 at 3.34 and 2 at 3.52 Å) and 2 In at 3.52 Å", "Pt1": "4 Al at 2.68 Å, 4 In at 3.08 Å and 4 La at 3.52 Å [distorted cuboctahedron]", "Pt2": "5 Al (1 at 2.48 and 4 at 2.55 Å) and 4 La at 3.34 Å", "In": "4 Al at 2.68 Å, 4 Pt at 3.08 Å and 4 La at 3.52 Å [distorted cuboctahedron]", "Al1 and Al2": "4 Pt at 2.55 Å, 4 Al at 3.08 Å and 4 La at 3.39 Å", "Al3": "3 Pt (1 at 2.48 and 2 at 2.68 Å), 2 In at 2.68 Å and 4 La at 3.31 Å"}, "lowest_mixture_of_other_formulas": [{"formula": "LaPt3Al5", "space_group": "Pnma", "share_of_atoms": 0.514, "formation_energy_eV_per_atom": -1.117, "structure_is_by_analogy": true}, {"formula": "La3Pt4Al4", "space_group": "Immm", "share_of_atoms": 0.314, "formation_energy_eV_per_atom": -1.185, "structure_is_from": "Alexandria"}, {"formula": "LaIn2", "space_group": "Imma", "share_of_atoms": 0.129, "formation_energy_eV_per_atom": -0.67, "structure_is_from": "the Materials Project"}, {"formula": "LaPtIn", "space_group": "P-62m", "share_of_atoms": 0.043, "formation_energy_eV_per_atom": -1.104, "structure_is_from": "the Materials Project"}], "energy_above_that_mixture_meV_per_atom": 49}, "notes_on_the_results": {"notes": ["The formation energy is relative to double hcp La, fcc Pt, tetragonal In and fcc Al.", "No lower state came from starting with parallel or opposed spins."]}, "run_times": {"relaxation_and_ground_state": ["The learned potential PET-MAD, first guess at the structure, which DFT may not use (10 atoms): 11 s on 4 vCPUs (AMD EPYC).", "r²SCAN single point, 8 runs (10 atoms): from 12 s (192 k-points, light settings) to 32 s (192 k-points, spin-polarised, light settings) on 4 vCPUs (AMD EPYC), summing to 3.0 min.", "r²SCAN single point, 4 runs (20 atoms, spin-polarised, light settings): from 18 s (98 k-points) to 30 s (96 k-points) on 16 vCPUs (AMD EPYC), summing to 87 s.", "r²SCAN relaxation, 2 runs (10 atoms): 9 s (196 k-points, 5 steps) and 19 s (432 k-points, 4 steps) on 16 vCPUs (AMD EPYC).", "r²SCAN single point with band energies (10 atoms, 256 k-points, bands at 121 k-points): 12 s on 16 vCPUs (AMD EPYC).", "r²SCAN single point with density of states (10 atoms, 147 k-points, 1,176-point k-mesh for the density of states): 9 s on 16 vCPUs (AMD EPYC).", "r²SCAN+SOC single point with density of states (10 atoms, 147 k-points, 1,176-point k-mesh for the density of states): 33 s on 16 vCPUs (AMD EPYC).", "Together these used 58 vCPU-minutes."]}}